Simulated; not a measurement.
{"material": "Cmcm TaB(001) on R-3m Sb(0001)", "family": "joints between two conductors", "design": {"substrate": "Sb", "film": "TaB", "fit": 1}, "method": "One abrupt interface between two stoichiometric slabs in vacuum, at 0 K, with the film strained to the substrate. Indices are on the axes of each space group's standard setting. Each crystal was relaxed beforehand in r²SCAN+rVV10 in VASP. The learned potential PET-MAD ranked its faces and endings, and with D3 chose the arrangement, and but for magnetic metals and some other magnets set the film's thinning and inner displacements and each slab's far face, which DFT holds as they are. r²SCAN+rVV10 in our DFT code (PAW, 480 eV, dipole correction) relaxed up to 6 Å on each side of the interface, and the same atoms of each slab alone, for up to three pairs of endings. The values are those of the pair with the highest work of separation less the cost of its two cuts, which is the potential's less what the bare slabs gain in DFT.", "check_against_measurements": {"summary": "The works were compared with published values for 30 pairs. The 6 pairs of solid elements, whose values rest on estimated surface energies, were 0.27 J/m² off (root mean square), but the 24 of a metal on a carbide, nitride or boride, mostly measured as liquid drops and then raised by 28% (the median by which the solid metals' calculated surface energies exceed their liquids' measured surface tensions), were 1.3 J/m² too high on average, and their differences hardly beat predicting none (1.15 against 1.26 J/m²). The work functions of 41 faces, nearly all of elements, were 0.31 eV off, and 0.11 eV too low on average. Works between other compounds, and the distance, are unchecked. About a fifth of the library was added after this comparison: most of its magnets, ordered alloys and semimetals, every crystal of over 24 atoms, and those with Pr, Nd or a noble gas.", "properties": {"work of separation": {"bar": "missed, with an error in a change of 1.18 J/m², against a bar of 0.45 and 1.44 for predicting no change", "least_change_taken_as_resolved": "1.45 J/m²"}, "contact potential": {"bar": "missed, with an error in a change of 0.41 eV, against a bar of 0.30 and 0.82 for predicting no change", "least_change_taken_as_resolved": "0.45 eV"}}}, "warnings": ["Nothing tests how far the two crystals would react in time, or whether this interface could be grown. Other faces, endings or oxygen contents can give very different values."], "caution": "Some of these results are doubtful; see the notes after them.", "substrate": {"formula": "Sb", "space_group": "R-3m", "lattice_lengths_A": [4.33, 4.33, 11.337], "face": "(0001)", "cells_in_the_ending": 1, "outer_planes_before_relaxing": "Sb, Sb at 1.5 Å", "bare_work_function_eV": 4.26}, "film": {"formula": "TaB", "space_group": "Cmcm", "lattice_lengths_A": [3.273, 8.664, 3.15], "face": "(001)", "cells_in_the_ending": 1, "outer_planes_before_relaxing": "TaB, TaB at 1.6 Å", "on_the_relaxed_bare_face": "each element's outermost atom lies at a depth of 0.0 Å for Ta and 0.0 Å for B", "note": "The lattice lengths are the unstrained crystal's, and the bare levels the strained film's.", "bare_work_function_eV": 3.7}, "fit": "9 cells of TaB(001) on 8 of Sb(0001), with [010] along [1-210], in 129.9 Å² and 208 atoms; the film is strained by +1.8% and −0.1% in the plane and −0.4% along its normal", "values": {"work_of_separation_J_per_m2": 1.96, "shortest_distance_across_A": 2.31, "contact_potential_eV": -0.56}, "standard_errors": {}, "definitions": {"work_of_separation_J_per_m2": "The energy to part the interface into two relaxed slabs, with the film still strained.", "shortest_distance_across_A": "The shortest distance between an atom of the substrate and one of the film.", "contact_potential_eV": "The film's work function less the substrate's, on the bare faces that join."}, "search": ["the learned potential PET-MAD, with D3's dispersion, relaxed 32 placings, and has a work of separation of 2.15 J/m² for this one", "Sb ends, before relaxing and in one cell of its face, in Sb, Sb at 1.5 Å", "TaB ends, before relaxing and in one cell of its face, in TaB, TaB at 1.6 Å"], "other_endings": [], "bonding": "shortest distance across 2.31 Å (B–Sb, the film's atom first); contacts within 1.17 times their covalent radii and 0.7 Å of both atoms' shortest: B–Sb 6.9 per nm² at 2.31–2.54 Å, Ta–Sb 20.8 per nm² at 2.81–3.29 Å", "structure": {"cell_A": [[-8.659, 0.0, 0.0], [4.33, -14.998, 0.0], [0.0, 0.0, 40.32]], "symbols": "Sb Sb Sb Sb Sb Sb Sb Sb Sb Sb Sb Sb Sb Sb Sb Sb Sb Sb Sb Sb Sb Sb Sb Sb Sb Sb Sb Sb Sb Sb Sb Sb Sb Sb Sb Sb Sb Sb Sb Sb Sb Sb Sb Sb Sb Sb Sb Sb Sb Sb Sb Sb Sb Sb Sb Sb Sb Sb Sb Sb Sb Sb Sb Sb Ta B Ta B Ta B Ta B Ta B Ta B Ta B Ta B Ta B Ta B Ta B Ta B Ta B Ta B Ta B Ta B Ta B Ta B Ta B Ta B Ta B Ta B Ta B Ta B Ta B Ta B Ta B Ta B Ta B Ta B Ta B Ta B Ta B Ta B Ta B Ta B Ta B Ta B Ta B Ta B Ta B Ta B Ta B Ta B Ta B Ta B Ta B Ta B Ta B Ta B Ta B Ta B Ta B Ta B Ta B Ta B Ta B Ta B Ta B Ta B Ta B Ta B Ta B Ta B Ta B Ta B Ta B Ta B Ta B Ta B Ta B Ta B", "substrate_atoms": 64, "positions_from_the_learned_potential_A": [[-2.16, -11.24, 7.09], [0.0, -9.99, 8.6], [-2.16, -8.75, 10.91], [-0.0, -7.5, 12.4], [0.0, -10.0, 14.67], [-2.22, -8.85, 16.24], [-2.25, -11.35, 18.11], [-0.99, -10.94, 20.86], [-4.33, -7.49, 7.09], [-2.16, -6.24, 8.6], [-4.32, -5.0, 10.91], [-2.16, -3.75, 12.4], [-2.16, -6.25, 14.67], [-4.33, -4.96, 16.14], [-4.06, -7.38, 18.12], [-1.89, -7.37, 20.05], [-6.49, -3.74, 7.09], [-4.33, -2.49, 8.6], [-6.49, -1.25, 10.91], [-4.33, -0.0, 12.4], [-4.33, -2.5, 14.67], [-6.54, -1.24, 16.22], [-7.14, -4.34, 19.2], [-5.37, -2.36, 20.69], [2.17, -11.24, 7.09], [-4.33, -9.99, 8.6], [2.17, -8.75, 10.91], [-4.33, -7.5, 12.4], [-4.33, -10.0, 14.67], [2.19, -8.74, 16.17], [1.8, -10.14, 19.54], [-4.07, -9.75, 19.66], [0.0, -7.49, 7.09], [-6.49, -6.24, 8.6], [0.0, -5.0, 10.91], [-6.49, -3.75, 12.4], [-6.49, -6.25, 14.67], [-0.02, -5.0, 16.17], [0.83, -7.35, 19.31], [-5.23, -6.08, 20.77], [-2.16, -3.74, 7.09], [0.0, -2.49, 8.6], [-2.16, -1.25, 10.91], [-0.0, -0.0, 12.4], [0.0, -2.5, 14.67], [-2.15, -1.25, 16.17], [-2.44, -4.29, 19.76], [-0.35, -2.3, 20.2], [0.0, -14.99, 7.09], [2.17, -13.74, 8.6], [0.0, -12.5, 10.91], [2.16, -11.25, 12.4], [2.16, -13.75, 14.67], [0.02, -12.49, 16.17], [-3.01, -0.42, 19.83], [3.35, -12.71, 20.79], [-4.33, -14.99, 7.09], [-2.16, -13.74, 8.6], [-4.32, -12.5, 10.91], [-2.16, -11.25, 12.4], [-2.16, -13.75, 14.67], [-4.3, -12.55, 16.26], [4.11, -14.74, 18.41], [-2.08, -14.16, 19.84], [-0.94, -4.24, 33.23], [-3.66, -4.24, 33.18], [-2.81, -2.57, 31.75], [-0.3, -2.57, 31.67], [-1.0, -4.24, 30.13], [-3.56, -4.24, 30.12], [-2.82, -2.57, 28.56], [-0.26, -2.58, 28.56], [-1.0, -4.24, 26.99], [-3.55, -4.24, 26.99], [-2.82, -2.58, 25.41], [-0.26, -2.58, 25.43], [-0.99, -4.27, 23.82], [-3.52, -4.22, 23.84], [-2.82, -2.59, 22.16], [-0.26, -2.57, 22.45], [-5.27, -5.9, 33.23], [0.67, -5.9, 33.18], [-7.14, -4.24, 31.75], [-4.63, -4.24, 31.67], [-5.33, -5.91, 30.13], [0.77, -5.9, 30.12], [-7.14, -4.24, 28.56], [-4.59, -4.25, 28.56], [-5.33, -5.91, 27.0], [0.78, -5.91, 27.0], [-7.14, -4.24, 25.41], [-4.59, -4.24, 25.43], [-5.34, -5.91, 23.84], [0.83, -5.92, 23.88], [-7.19, -4.27, 22.23], [-4.58, -4.24, 22.41], [-0.94, -7.57, 33.23], [-3.66, -7.57, 33.18], [-2.81, -5.9, 31.75], [-0.3, -5.9, 31.67], [-1.0, -7.57, 30.13], [-3.56, -7.57, 30.12], [-2.82, -5.9, 28.56], [-0.26, -5.91, 28.56], [-1.0, -7.57, 26.99], [-3.55, -7.57, 27.0], [-2.82, -5.9, 25.41], [-0.25, -5.91, 25.44], [-0.99, -7.58, 23.81], [-3.51, -7.55, 23.85], [-2.81, -5.86, 22.27], [-0.16, -5.92, 22.44], [-5.27, -9.24, 33.23], [0.67, -9.24, 33.18], [1.52, -7.57, 31.75], [-4.63, -7.57, 31.67], [-5.33, -9.24, 30.13], [0.77, -9.24, 30.12], [1.51, -7.57, 28.56], [-4.59, -7.58, 28.56], [-5.33, -9.24, 26.99], [0.77, -9.24, 27.0], [1.52, -7.58, 25.42], [-4.59, -7.57, 25.43], [-5.33, -9.25, 23.82], [0.81, -9.26, 23.87], [1.45, -7.61, 22.2], [-4.56, -7.6, 22.42], [-0.94, -10.9, 33.23], [-3.66, -10.9, 33.18], [-2.81, -9.24, 31.75], [-0.3, -9.24, 31.67], [-1.0, -10.91, 30.13], [-3.56, -10.9, 30.12], [-2.82, -9.23, 28.56], [-0.26, -9.25, 28.56], [-1.0, -10.9, 27.01], [-3.56, -10.9, 27.0], [-2.82, -9.23, 25.42], [-0.26, -9.24, 25.44], [-1.01, -10.91, 23.89], [-3.52, -10.92, 23.88], [-2.86, -9.24, 22.23], [-0.24, -9.25, 22.43], [3.39, -12.57, 33.23], [0.67, -12.57, 33.18], [1.52, -10.9, 31.75], [-4.63, -10.9, 31.67], [3.33, -12.57, 30.13], [0.77, -12.57, 30.12], [1.51, -10.9, 28.56], [-4.59, -10.91, 28.56], [3.33, -12.57, 27.01], [0.77, -12.57, 27.01], [1.52, -10.9, 25.44], [-4.58, -10.9, 25.45], [3.32, -12.57, 23.89], [0.79, -12.55, 23.91], [1.5, -10.93, 22.3], [-4.55, -10.92, 22.44], [-0.94, -14.24, 33.23], [-3.66, -14.24, 33.18], [-2.81, -12.57, 31.75], [-0.3, -12.57, 31.67], [-1.0, -14.24, 30.13], [-3.56, -14.24, 30.12], [-2.82, -12.57, 28.56], [-0.26, -12.58, 28.56], [-1.0, -14.25, 27.0], [-3.56, -14.24, 27.0], [-2.82, -12.58, 25.44], [-0.26, -12.58, 25.45], [-1.01, -14.24, 23.83], [-3.54, -14.23, 23.89], [-2.84, -12.62, 22.29], [-0.21, -12.58, 22.43], [-0.94, -0.9, 33.23], [-3.66, -0.91, 33.18], [1.52, -14.24, 31.75], [4.03, -14.24, 31.67], [-1.0, -0.91, 30.13], [-3.56, -0.9, 30.12], [1.51, -14.23, 28.56], [4.07, -14.24, 28.56], [-1.0, -0.91, 27.0], [-3.56, -0.91, 27.0], [1.51, -14.25, 25.43], [4.07, -14.24, 25.45], [-1.02, -0.9, 23.85], [-3.52, -0.94, 23.85], [1.47, -14.23, 22.32], [4.06, -14.26, 22.46], [-5.27, -2.57, 33.23], [0.67, -2.57, 33.18], [-7.14, -0.9, 31.75], [-4.63, -0.91, 31.67], [-5.33, -2.57, 30.13], [-7.89, -2.57, 30.12], [-7.14, -0.9, 28.56], [-4.59, -0.91, 28.56], [-5.33, -2.58, 26.99], [-7.88, -2.57, 27.0], [-7.15, -0.91, 25.42], [-4.59, -0.92, 25.43], [-5.35, -2.57, 23.81], [-7.85, -2.57, 23.85], [-7.2, -0.85, 22.27], [-4.57, -0.88, 22.43]], "relaxed_positions_A": [[-2.16, -11.24, 7.09], [0.0, -9.99, 8.6], [-2.16, -8.75, 10.91], [0.0, -7.5, 12.4], [0.0, -10.0, 14.67], [-2.21, -8.75, 16.21], [-2.31, -11.46, 18.18], [-1.02, -10.95, 20.93], [-4.33, -7.49, 7.09], [-2.16, -6.24, 8.6], [-4.32, -5.0, 10.91], [-2.16, -3.75, 12.4], [-2.16, -6.25, 14.67], [-4.33, -4.95, 16.17], [-4.02, -7.43, 18.2], [-1.86, -7.48, 20.17], [-6.49, -3.74, 7.09], [-4.33, -2.49, 8.6], [-6.49, -1.25, 10.91], [-4.33, 0.0, 12.4], [-4.33, -2.5, 14.67], [-6.52, -1.24, 16.23], [-8.06, -4.44, 19.48], [-5.34, -2.46, 20.84], [2.17, -11.24, 7.09], [-4.33, -9.99, 8.6], [2.17, -8.75, 10.91], [-4.33, -7.5, 12.4], [-4.33, -10.0, 14.67], [2.19, -8.74, 16.19], [1.74, -10.48, 19.38], [-4.17, -9.79, 19.7], [0.0, -7.49, 7.09], [-6.49, -6.24, 8.6], [0.0, -5.0, 10.91], [-6.49, -3.75, 12.4], [-6.49, -6.25, 14.67], [-0.01, -5.0, 16.19], [0.87, -7.68, 19.42], [-5.28, -6.03, 20.86], [-2.16, -3.74, 7.09], [0.0, -2.49, 8.6], [-2.16, -1.25, 10.91], [0.0, 0.0, 12.4], [0.0, -2.5, 14.67], [-2.14, -1.23, 16.17], [-2.28, -4.4, 19.86], [-0.24, -1.89, 20.34], [0.0, -14.99, 7.09], [2.17, -13.74, 8.6], [0.0, -12.5, 10.91], [2.16, -11.25, 12.4], [2.16, -13.75, 14.67], [0.0, -12.47, 16.19], [-2.91, -0.42, 19.86], [3.33, -12.73, 20.91], [-4.33, -14.99, 7.09], [-2.16, -13.74, 8.6], [-4.32, -12.5, 10.91], [-2.16, -11.25, 12.4], [-2.16, -13.75, 14.67], [-4.3, -12.49, 16.23], [4.0, -14.64, 18.32], [-2.17, -13.99, 19.8], [-0.94, -4.24, 33.32], [-3.65, -4.24, 33.27], [-2.81, -2.58, 31.84], [-0.29, -2.58, 31.76], [-1.0, -4.24, 30.22], [-3.56, -4.24, 30.21], [-2.81, -2.57, 28.65], [-0.26, -2.58, 28.65], [-1.0, -4.25, 27.08], [-3.55, -4.24, 27.08], [-2.82, -2.58, 25.5], [-0.26, -2.58, 25.53], [-1.0, -4.26, 23.92], [-3.5, -4.23, 23.92], [-2.76, -2.58, 22.27], [-0.26, -2.59, 22.55], [-5.27, -5.91, 33.32], [0.68, -5.91, 33.27], [-7.14, -4.24, 31.84], [-4.62, -4.24, 31.76], [-5.33, -5.91, 30.22], [0.77, -5.91, 30.21], [-7.14, -4.24, 28.65], [-4.59, -4.25, 28.65], [-5.33, -5.91, 27.08], [0.77, -5.91, 27.09], [-7.14, -4.25, 25.5], [-4.59, -4.24, 25.52], [-5.35, -5.9, 23.94], [0.81, -5.92, 23.97], [-7.21, -4.27, 22.34], [-4.54, -4.24, 22.46], [-0.94, -7.57, 33.32], [-3.65, -7.58, 33.27], [-2.81, -5.91, 31.84], [-0.29, -5.91, 31.76], [-1.0, -7.58, 30.22], [-3.56, -7.57, 30.21], [-2.81, -5.91, 28.65], [-0.26, -5.92, 28.65], [-1.01, -7.58, 27.08], [-3.56, -7.58, 27.08], [-2.82, -5.91, 25.5], [-0.26, -5.92, 25.53], [-1.0, -7.59, 23.91], [-3.51, -7.57, 23.91], [-2.8, -5.89, 22.36], [-0.22, -5.92, 22.49], [-5.27, -9.24, 33.32], [0.68, -9.24, 33.27], [1.52, -7.58, 31.84], [-4.62, -7.58, 31.76], [-5.33, -9.24, 30.22], [0.77, -9.24, 30.21], [1.52, -7.57, 28.65], [-4.59, -7.58, 28.65], [-5.34, -9.24, 27.08], [0.77, -9.24, 27.09], [1.51, -7.58, 25.5], [-4.6, -7.57, 25.51], [-5.36, -9.25, 23.9], [0.81, -9.26, 23.95], [1.43, -7.57, 22.33], [-4.6, -7.6, 22.46], [-0.94, -10.91, 33.32], [-3.65, -10.91, 33.27], [-2.81, -9.24, 31.84], [-0.29, -9.24, 31.76], [-1.0, -10.91, 30.22], [-3.56, -10.91, 30.21], [-2.81, -9.24, 28.65], [-0.26, -9.25, 28.65], [-1.0, -10.91, 27.09], [-3.56, -10.9, 27.09], [-2.83, -9.23, 25.5], [-0.26, -9.24, 25.53], [-1.02, -10.91, 23.97], [-3.53, -10.92, 23.97], [-2.89, -9.27, 22.31], [-0.23, -9.24, 22.48], [3.39, -12.57, 33.32], [0.68, -12.57, 33.27], [1.52, -10.91, 31.84], [-4.62, -10.91, 31.76], [3.33, -12.58, 30.22], [0.77, -12.57, 30.21], [1.52, -10.91, 28.65], [-4.59, -10.92, 28.65], [3.32, -12.58, 27.09], [0.77, -12.57, 27.1], [1.51, -10.9, 25.52], [-4.59, -10.91, 25.54], [3.31, -12.58, 23.98], [0.8, -12.56, 23.98], [1.48, -10.93, 22.36], [-4.56, -10.93, 22.51], [-0.94, -14.24, 33.32], [-3.65, -14.24, 33.27], [-2.81, -12.57, 31.84], [-0.29, -12.58, 31.76], [-1.0, -14.24, 30.22], [-3.56, -14.24, 30.21], [-2.81, -12.57, 28.65], [-0.26, -12.58, 28.65], [-1.01, -14.25, 27.09], [-3.56, -14.24, 27.1], [-2.82, -12.57, 25.52], [-0.27, -12.57, 25.54], [-1.01, -14.23, 23.92], [-3.53, -14.23, 23.98], [-2.84, -12.61, 22.39], [-0.22, -12.6, 22.5], [-0.94, -0.91, 33.32], [-3.65, -0.91, 33.27], [1.52, -14.24, 31.84], [4.04, -14.24, 31.76], [-1.0, -0.91, 30.22], [-3.56, -0.91, 30.21], [1.52, -14.24, 28.65], [4.07, -14.25, 28.65], [-1.01, -0.92, 27.09], [-3.56, -0.92, 27.09], [1.5, -14.25, 25.52], [4.07, -14.24, 25.55], [-1.02, -0.9, 23.96], [-3.51, -0.94, 23.92], [1.48, -14.24, 22.41], [4.08, -14.28, 22.53], [-5.27, -2.58, 33.32], [0.68, -2.58, 33.27], [-7.14, -0.91, 31.84], [-4.62, -0.91, 31.76], [-5.33, -2.58, 30.22], [-7.88, -2.58, 30.21], [-7.14, -0.91, 28.65], [-4.59, -0.92, 28.65], [-5.33, -2.58, 27.08], [-7.89, -2.58, 27.09], [-7.15, -0.92, 25.51], [-4.59, -0.92, 25.52], [-5.34, -2.58, 23.92], [-7.85, -2.58, 23.96], [-7.19, -0.89, 22.4], [-4.57, -0.88, 22.47]], "largest_force_eV_per_A": 0.028}, "notes_on_the_results": {"warnings": ["Sb has few states at its Fermi level, which its faces, strain or doping can therefore move, and it's calculated without spin–orbit coupling.", "The joined cell has rearranged, moving an atom of Sb in Sb by 2.0 Å, and another search could end elsewhere."]}, "run_times": ["structure search with the learned potential PET-MAD and D3 (208 atoms): 459 s on 16 vCPUs (AMD EPYC).", "r²SCAN+rVV10 relaxation of a slab in our DFT code, 3 runs (64 to 208 atoms): 56 to 594 s each on 16 vCPUs (AMD EPYC, Intel Xeon).", "r²SCAN+rVV10 single point of a slab in our DFT code (208 atoms): 415 s on 60 vCPUs (AMD EPYC).", "r²SCAN+rVV10 single point of a slab in our DFT code, 2 runs (64 to 144 atoms): 117 s each on 16 vCPUs (AMD EPYC)."]}